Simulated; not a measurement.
{"formula": "Ba3SmRu2O9", "space_group": "P6_3/mmc", "property": "band gap", "method": {"name": "HSE06, without phonons or spin–orbit coupling", "program": "our DFT code", "known_error": "In our one test on a magnet of a 4d or 5d metal HSE06's gap was about 2 eV wider than the measured one, and in 44 magnetic insulators of 3d metals it missed by 0.7 eV on average."}, "notes": ["Whether the gap is direct is judged in the zone of the magnetic cell, which is twice as large as the crystal's primitive cell and folds its bands.", "Real 4f levels can lie within the gap, and absorb light below it.", "The remaining notes are on the crystal's structure and ground state.", "Sm is calculated as trivalent, with its 4f electrons held in the core, so their moment and levels are left out. Its PAW file is pslibrary's, regenerated with an added f projector that was set by agreement with VASP.", "Sm's empty 4f level may really lie below the conduction band, and narrow the gap.", "r²SCAN can choose the wrong magnetic order, or give one to a crystal that really has none."], "caution": "Some of these results are doubtful; see the notes after them.", "structure": {"cell": {"a": 5.942, "c": 14.7}, "sites": [["Ba", "2b", 0, 0, 0.25], ["Ba", "4f", "1/3", "2/3", 0.1032], ["Sm", "2a", 0, 0, 0], ["Ru", "4f", "1/3", "2/3", 0.6632], ["O", "6h", 0.5108, 0.0216, 0.25], ["O", "12k", 0.1771, 0.3542, 0.5917]], "relaxed_in": "r²SCAN", "starting_structure": "a measured one from the Crystallography Open Database"}, "values": {"band_gap_eV": 1.46, "gap_type": "indirect", "least_direct_gap_eV": 1.6}, "ground_state": {"method": "r²SCAN", "program": "our DFT code", "energy_above_hull_meV_per_atom": 0, "band_gap_eV": 0.58, "magnetic_order_without_4f_moments": "antiferromagnetic"}, "notes_on_the_results": {"notes": ["HSE06 can hold up moments and open a false gap in a compound of a 4d or 5d metal that is really a metal, as many ruthenates and molybdates are.", "The remaining notes are on the crystal's structure and ground state.", "The ground state leaves out spin–orbit coupling, which is strong on Ru, and can change or remove the moments, and with them the order and any gap."]}, "run_times": {"this_property": ["Our DFT code, HSE06 single point with band energies (60 atoms, 6 k-points, bands at 8 k-points, spin-polarised): 23 min on 32 vCPUs (AMD EPYC)."]}}